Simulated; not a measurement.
{"formula": "La2ZrIrP2O2", "space_group": "P-4m2", "property": "electric field gradients and quadrupole couplings", "method": {"name": "r²SCAN", "program": "dft", "known_error": "These runs use's own PAW data, which differ from the ground state's."}, "notes": ["The gradients are for atoms at rest. Vzz is the tensor's principal value of largest size. A coupling is the size of eQVzz/h, for the isotope's tabulated quadrupole moment Q (Stone, IAEA, INDC(NDS)-0833, 2021). A site's number counts its element's sites in the structure's order.", "Spin–orbit coupling is left out, which can move the gradients at and beside Ir. In our tests it moved some heavy elements' by next to nothing, and Bi's in Bi₂Se₃ by over half."], "values": {"sites": {"La": {"Vzz_1e21_V_per_m2": 4.35, "asymmetry": 0.63, "isotope": "139La", "quadrupole_coupling_size_MHz": 21.7, "highest_NQR_line_MHz": 4.45}, "Zr": {"Vzz_1e21_V_per_m2": 9.99, "asymmetry": 0.0, "isotope": "91Zr", "quadrupole_coupling_size_MHz": 42.5, "highest_NQR_line_MHz": 12.7}, "Ir": {"Vzz_1e21_V_per_m2": 15.6, "asymmetry": 0.0, "Vzz_axis": "along c", "isotope": "191Ir", "quadrupole_coupling_size_MHz": 309, "highest_NQR_line_MHz": 154}, "P": {"Vzz_1e21_V_per_m2": 7.53, "asymmetry": 0.5}, "O1": {"Vzz_1e21_V_per_m2": 1.05, "asymmetry": 0.0, "isotope": "17O", "quadrupole_coupling_size_MHz": 0.65, "highest_NQR_line_MHz": 0.195}, "O2": {"Vzz_1e21_V_per_m2": 0.42, "asymmetry": 0.0, "isotope": "17O", "quadrupole_coupling_size_MHz": 0.259, "highest_NQR_line_MHz": 0.078}}}, "structure": {"cell": {"a": 4.077, "c": 9.044}, "sites": [["La", "2g", 0, 0.5, 0.3651], ["Zr", "1a", 0, 0, 0], ["Ir", "1b", 0.5, 0.5, 0], ["P", "2g", 0, 0.5, 0.8327], ["O", "1c", 0.5, 0.5, 0.5], ["O", "1d", 0, 0, 0.5]], "relaxed_in": "r²SCAN", "starting_structure": "a calculated one from the Open Quantum Materials Database"}, "ground_state": {"method": "r²SCAN", "program": "dft", "energy_above_hull_meV_per_atom": 96, "magnetic_order": "none"}, "notes_on_the_results": {"notes": ["By Löwdin's projections in the DFT code, Ir's d orbitals hold 8.05 electrons, and dxy + dx²−y² − (dxz + dyz)/2 − dz² is +0.01, with z along the axis of Vzz. These counts move charge from anions to cations, so they compare only between sites with like neighbours, and to about 0.03 electron. A positive imbalance makes Vzz more positive, but uneven p orbitals, which aren't counted, often outweigh it.", "The gradient at Ir is less sure than the known error says.", "At La, Zr, P, O1 and O2, a coarser mesh of k-points may change the gradient by up to a quarter, or by 0.04 × 10²¹ V/m² where it is small."]}, "run_times": {"this_property": ["r²SCAN single point with electric field gradients (8 atoms, 2,700 k-points): 1.8 min on 4 vCPUs (Intel Xeon).", "r²SCAN single point with electric field gradients on a coarser k-mesh as a check (8 atoms, 1,210 k-points): 69 s on 4 vCPUs (Intel Xeon).", "r²SCAN single point (8 atoms, 576 k-points): 27 s on 4 vCPUs (AMD EPYC).", "Together these used 14 vCPU-minutes."]}}